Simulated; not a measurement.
{"formula": "ZnS", "space_group": "P6_3mc", "property": "the electronic and static permittivities, Born charges and optical vibrations at Γ", "method": {"name": "the dielectric response, starting from the crystal as relaxed in HSE06", "program": "our DFT code", "run_in": "HSE06", "as_run": ["Our DFT code calculated the response to a field and the vibrations at Γ by perturbation theory in HSE06, for the relaxed crystal."], "by_quantity": ["birefringence: HSE06, of the electrons alone, at long wavelengths; in size", "refractive index: HSE06, of the electrons alone, at long wavelengths"], "in_general": "Perturbation theory gives the electronic permittivity and, except in most magnets, the Born charges. Where it can't take the ground state's functional, another stands in. Harmonic vibrations give the ions' part. Against measurements, r²SCAN's electronic permittivity was typically 5% off (HSE06's 2%), at worst 31% high or 66% low, and the top frequency 3%. Across 120 crystals, r²SCAN's static permittivity was typically 4% off below 20, and 21% above. Our DFT code gives the electrons' response and force constants. A repeat uses VASP. Our own scripts take slopes where runs give only forces or Berry phases, impose symmetry and sum rules, find the modes, and apply Gonze and Lee's formulas."}, "notes": ["Our DFT code calculated the response to a field and the vibrations at Γ by perturbation theory in HSE06, for the relaxed crystal."], "values": {"electronic_permittivity": 5.09, "static_permittivity": 8.3, "refractive_index": 2.257, "birefringence": 0.02, "lowest_optical_vibration_at_Γ_in_cm⁻¹": 73, "highest_vibration_at_Γ_without_the_longitudinal_shift_in_cm⁻¹": 334, "highest_vibration_at_Γ_with_the_longitudinal_shift_in_cm⁻¹": 345}, "structure": {"cell": {"a": 3.835, "c": 6.276}, "sites": [["Zn", "2b", "1/3", "2/3", 0], ["S", "2b", "1/3", "2/3", 0.3749]], "relaxed_in": "HSE06", "starting_structure": "a measured one from the Crystallography Open Database"}, "notes_on_the_results": {"notes": ["Electronic permittivity ε∞, with the ions held: 5.06 in the plane of a and b and 5.15 along c, with a mean of 5.09. Well below the gap and above the vibrations, the mean gives a refractive index of 2.257, and the birefringence is 0.020, with the higher index for a field along c.", "Born charges in e, as means over directions: Zn +2.01, S −2.01. For a shift and a field along c they are +2.07 and −2.07.", "Static permittivity, with the ions free and the cell held: 8.08 in the plane of a and b and 8.59 along c, with a mean of 8.25. Of the 3.16 that the ions add to the mean, 2.01 comes from the vibration at 273 cm⁻¹ (kinetic energy 67% S and 33% Zn) and 1.15 from that at 268 cm⁻¹ (67% S and 33% Zn). The polar vibrations' mean frequency, weighted by what each adds and taken over inverse squares, is 271 cm⁻¹.", "Optical vibrations at Γ, without the longitudinal shift, in cm⁻¹: 73 (×2), 195, 268*, 273* (×2), 278 (×2), 334. Those marked * are infrared-active. The lowest one's kinetic energy is 75% Zn and 25% S, and the highest one's 97% S. With the field that a long polar wave brings, the highest frequency in any direction is 345 cm⁻¹, and that vibration's kinetic energy is 67% S and 33% Zn."]}, "run_times": {"this_calculation": ["Our DFT code, HSE06 DFPT Γ-point phonons with their ground state (4 atoms, 245 k-points): 8.7 min on 16 vCPUs (Intel Xeon).", "Our DFT code, HSE06 single point (4 atoms, 75 k-points): 35 s on 16 vCPUs (Intel Xeon).", "Our DFT code, HSE06 DFPT permittivity and Born charges with their ground state (4 atoms, 75 k-points, 600-point k-mesh for the field's response in a reduced basis, 18-point k-mesh for the exact exchange in that response): 4.6 min on 16 vCPUs (Intel Xeon).", "Together these used 3.7 vCPU-hours."]}}